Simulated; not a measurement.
{"formula": "Dy3Co11B4", "space_group": "P6/mmm", "property": "magnetic moments under pressure", "method": {"name": "r²SCAN, from cells of slightly less and more volume with the shape and atoms relaxed, at 0 K", "program": "our DFT code", "known_error": "In our tests of r²SCAN on three strongly magnetic metals, the net moment's fall with pressure was within 12% of the measured one in two of them, but three times too small in YFe₂, and in 29 crystals whose d ln m/d ln V was 1 or more, another meta-GGA found no magnetic order in half, and typically differed by a factor of two in the rest; none of those tests used our PAW files with 4f in the core."}, "notes": ["The remaining notes are on the crystal's structure and ground state.", "Dy is calculated as trivalent, with its 4f electrons held in the core, so their moment and levels are left out. Its PAW file is pslibrary's, regenerated with an added f projector that was set by agreement with VASP.", "r²SCAN puts the magnetic metals Cr, Fe and Co too low in energy beside many of their compounds, so one that has been made can seem unstable, most of all where that element is among its competing phases.", "r²SCAN can give a metal moments that are too large, or that the real one lacks, and can choose the wrong order."], "caution": "Some of these results are doubtful; see the notes after them.", "structure": {"cell": {"a": 5.02, "c": 9.663}, "sites": [["Dy", "1a", 0, 0, 0], ["Dy", "2e", 0, 0, 0.3444], ["Co", "2c", "1/3", "2/3", 0], ["Co", "3g", 0.5, 0, 0.5], ["Co", "6i", 0.5, 0, 0.1998], ["B", "4h", "1/3", "2/3", 0.3519]], "relaxed_in": "r²SCAN", "starting_structure": "a measured one from the Crystallography Open Database"}, "values": {"log_moment_slope_with_log_volume": 1.28, "hydrostatic_bulk_modulus_GPa": 183}, "ground_state": {"method": "r²SCAN", "program": "our DFT code", "energy_above_hull_meV_per_atom": 36, "magnetic_order_without_4f_moments": "ferromagnetic", "kind_of_order_is_decided_in_this_method": false}, "notes_on_the_results": {"notes": ["Those differ slightly, which adds to the error of any difference between the runs, and can by itself fail a check.", "With 2% less and more volume (steps of 0.02 in ln V), and the shape and atoms relaxed, in the same magnetic order, the pressure changes by +3.82 and −3.49 GPa, which is a bulk modulus of 183 GPa. Each 1% of volume changes a by 0.35% and c by 0.31%.", "The integral of the spin density's size, which is 0.82 μB per atom, changes by −2.71% when squeezed and by +2.39% when stretched, so d ln m/d ln V is 1.28. The net moment changes by −0.247 and +0.199 μB per formula unit.", "Its elastic constants didn't settle whether the structure is mechanically stable, and these results are for it with its symmetry kept.", "The remaining notes are on the crystal's structure and ground state.", "The magnetic order is undecided, since the lowest states are too close to rank with confidence."]}, "run_times": {"this_property": ["Our DFT code, r²SCAN relaxation in a fixed cell, 4 runs (18 atoms, 500 k-points, spin-polarised): from 98 s (3 steps) to 2.5 min (4 steps) on 16 vCPUs (AMD EPYC), summing to 7.5 min.", "Our DFT code, r²SCAN relaxation in a fixed cell (18 atoms, 500 k-points, spin-polarised, 3 steps): 57 s on 16 vCPUs (AMD EPYC).", "Together these used 2.3 vCPU-hours."]}}